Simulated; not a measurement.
{"formula": "MgMn2O4", "space_group": "Cm", "property": "surface energy and band edges", "of": {"face": "(1 1 -1)", "terminations": ["half a plane of Mn, with 2 O at 0.78 Å beneath it as cut", "half a plane of Mn, with Mn2O4 at 1.16 Å beneath it as cut"]}, "method": {"name": "r²SCAN+U (U = 1.7 eV on Mn) on a slab, with HSE06 for the band edges that are marked so", "program": "dft"}, "notes": ["The cut leaves half of one plane on each side, and a face that ends in a whole plane can have very different values.", "The cut breaks 14.1 Mn–O (1.94 to 2.20 Å) and 2.8 Mg–O (2.09 Å) bonds per nm², for the two new faces together.", "The slab's two sides differ, so its energy and stress are their means, and any pair of numbers is in the order of the terminations.", "The slab is bare and stoichiometric. A learned potential (PET-OMat) chose its cut and starting positions, from which r²SCAN+U relaxed it, with its middle held.", "The remaining notes are on the crystal's structure and ground state.", "In our tests on oxides, the gap in r²SCAN with a U missed measured ones by 0.5 eV on average, and was about as often too wide as too narrow.", "r²SCAN+U can choose the wrong magnetic order, or give one to a crystal that really has none."], "caution": "Some of these results are doubtful; see the notes after them.", "structure": {"cell": {"a": 10.19, "b": 6.014, "c": 6.002, "beta": 125.16}, "sites": [["Mg", "2a", 0, 0, 0], ["Mg", "2a", 0.3756, 0, 0.6034], ["Mn", "2a", -0.0001, 0, 0.5021], ["Mn", "2a", 0.6223, 0, 0.3965], ["Mn", "4b", 0.2491, 0.2497, 0.0013], ["O", "2a", 0.2278, 0, 0.714], ["O", "2a", 0.2447, 0, 0.2005], ["O", "2a", 0.7564, 0, 0.8075], ["O", "2a", 0.773, 0, 0.2867], ["O", "4b", 0.0136, 0.2249, 0.7494], ["O", "4b", 0.4838, 0.2796, 0.2508]], "relaxed_in": "r²SCAN+U (U = 1.7 eV on Mn)", "starting_structure": "a calculated one from the Alexandria database", "slab": {"atoms": 140, "thickness_A": 21.2, "surface_cell": {"a": 5.98, "b": 11.83, "gamma": 91.1}}}, "values": {"mean_surface_energy_J_per_m2": null, "ionisation_energy_eV": null, "electron_affinity_eV": null}, "ground_state": {"method": "r²SCAN+U", "program": "dft", "energy_above_hull_meV_per_atom": 18, "magnetic_order": "antiferromagnetic"}, "notes_on_the_results": {"notes": ["The slab, or the cell that it's set against, may not have kept the crystal's state of spins and orbitals, since the slab has under a quarter of that cell's gap. So its figures are unreliable, and none is given as a value.", "In the slab's middle, the orbitals that have a U started from the crystal's own filling. Near its faces they went on from a thinner slab's, which had started from that too. The free atoms were slightly shaken. Some or all of the outer Mn ions ended in another filling than the crystal's. The outer ions' other fillings weren't searched, and one may lie lower.", "The remaining notes are on the crystal's structure and ground state.", "The crystal lies 18 meV per atom above another structure of this formula, a measured one (COD 1528844) in space group I4_1/amd."], "on_the_method": {"known_error": "None applies, since it gives no value."}}, "run_times": {"this_property": ["The learned potential PET-OMat, first guess at the structure, which DFT may not use (28 atoms): 10 s on 4 vCPUs (Intel Xeon).", "The learned potential PET-OMat, screening and relaxations of candidate slabs, 4 runs: from 2.5 min (at most 96 atoms, 1 face) to 5.3 min (at most 200 atoms, 6 faces) on 16 vCPUs (AMD EPYC), summing to 16 min.", "r²SCAN+U single point, 30 runs (spin-polarised): from 26 s (28 atoms, 120 k-points) to 26 min (84 atoms, 60 k-points, cell with vacuum) on 16 vCPUs, summing to 3.5 h.", "r²SCAN+U single point, 10 runs (140 atoms, spin-polarised, cell with vacuum): from 11 min (60 k-points) to 38 min (50 k-points) on 32 vCPUs, summing to 3.9 h.", "r²SCAN+U relaxation in a fixed cell, 19 runs (spin-polarised): from 1.8 min (28 atoms, 105 k-points, 7 steps) to 22 min (140 atoms, 12 k-points, cell with vacuum, 7 steps) on 16 vCPUs, summing to 2.6 h.", "r²SCAN+U relaxation in a fixed cell, 3 runs (140 atoms, spin-polarised, cell with vacuum): from 22 min (18 k-points, 13 steps) to 34 min (28 k-points, 8 steps) on 32 vCPUs (Intel Xeon), summing to 87 min.", "HSE06 single point with band energies (28 atoms, 24 k-points, bands at 1 k-point, spin-polarised): 64 s on 16 vCPUs (AMD EPYC).", "r²SCAN+U single point with band energies (28 atoms, 24 k-points, bands at 1 k-point, spin-polarised): 40 s on 4 vCPUs (Intel Xeon).", "r²SCAN+U single point with band energies, 5 runs (spin-polarised): from 24 s (28 atoms, 64 k-points, bands at 1 k-point) to 35 min (140 atoms, 15 k-points, bands at 22 k-points, cell with vacuum) on 16 vCPUs, summing to 89 min.", "r²SCAN+U single point with band energies, 2 runs (140 atoms, spin-polarised, cell with vacuum): 17 min (45 k-points, bands at 17 k-points) and 31 min (60 k-points, bands at 22 k-points) on 32 vCPUs (Intel Xeon).", "HSE06 single point, unfinished, 2 runs (84 atoms, 8 k-points, spin-polarised, cell with vacuum): 13 h each on 32 vCPUs (Intel Xeon).", "HSE06 single point, 4 runs (84 atoms, 6 k-points, spin-polarised, cell with vacuum): 64 min to 3.0 h each on 32 vCPUs, summing to 8.9 h.", "Together these used 1407 vCPU-hours.", "These runs were for 7 cuts of its faces together."]}}